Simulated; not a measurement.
{"formula": "K3Bi2NpS6", "space_group": "C2/m", "property": "relaxed structure and formation energy", "method": {"name": "r²SCAN+rVV10", "program": "dft", "known_error": "On compounds of Pa to Cm in our tests, with or without rVV10, it missed over 50 measured formation enthalpies by 0.07 to 0.08 eV per atom and 147 volumes by 2.2% on average."}, "notes": ["A learned potential took the relaxation's first steps, and DFT finished it. No distortion of lower symmetry was looked for, except any that an order of spins or orbitals brings, so the crystal may be unstable against one.", "The values with spin–orbit coupling rest on a further run, with no atom moved and the spins started along c. All the others leave it out. With Pa to Cm we haven't tested the coupling's effect on the formation energy against measurement, and it can differ much between functionals and between programs.", "The hull is built from a list of measured and predicted phases of these elements, in the same method. Most of those were relaxed by a learned potential and then loosely by DFT, which in a few left the potential's cell as it was.", "In our tests the cohesive energies of Th to Cm missed by up to 1 eV per atom.", "Without spin–orbit coupling, which lowers free atoms of Tl, Pb, Bi and Po, the cohesive energy is too high.", "A label such as K1 counts that element's sites, in the structure's order.", "The formation energy is relative to bcc K, rhombohedral Bi, α-Np and orthorhombic S₈.", "Our list of phases has no other structure of this formula, so none was compared.", "A partly filled 5f shell has several states in r²SCAN, and a calculation can end in one that is up to 0.1 eV per atom above the lowest, with another gap and another ranking of the magnetic orders.", "The moments on neptunium are the spins alone, without the orbital moment, which opposes the spin and is usually as large or larger. The real moments on neptunium, and their order, may be quite different, or they may vanish.", "Neptunium has no stable isotope, so this crystal is radioactive.", "Its two gaps alone don't show whether spin–orbit coupling has inverted the bands.", "With spin–orbit coupling a gap in r²SCAN+rVV10 is usually too narrow, unless the bands are inverted, so it needn't be nearer the real one than the gap without.", "r²SCAN+rVV10 can choose the wrong magnetic order, or give one to a crystal that really has none."], "caution": "Some of these results are doubtful; see the notes after them.", "values": {"formation_energy_eV_per_atom": -1.286, "energy_above_hull_meV_per_atom": 0, "cohesive_energy_eV_per_atom": 3.89, "band_gap_eV": 1.13, "gap_is_direct": false, "least_direct_gap_eV": 1.17, "density_g_per_cm3": 4.96, "volume_Å3_per_atom": 26.91, "magnetic_order": "antiferromagnetic", "kind_of_order_is_decided_in_this_method": false, "net_moment_μB_per_formula_unit": 0.0, "formation_energy_with_spin_orbit_eV_per_atom": -1.21, "band_gap_with_spin_orbit_eV": 0.42, "dimensions_of_bonding": 3, "is_polar": false, "nearest_neighbours_Å": {"Np–S": 2.83, "Bi–S": 2.85, "K–S": 3.17}, "neighbours": {"K1": "6 S (4 at 3.17 and 2 at 3.18 Å) [KS₆ octahedron, angles 81 to 99°]", "K2": "6 S (4 at 3.17 and 2 at 3.18 Å) [KS₆ octahedron, angles 81 to 99°]", "Bi": "6 S at 2.85 Å [BiS₆ octahedron, angles 87 to 93°]", "Np": "6 S (4 at 2.83 and 2 at 2.84 Å) [NpS₆ octahedron]", "S1": "1 Np at 2.84 Å, 2 Bi at 2.85 Å and 3 K at 3.18 Å", "S2": "1 Np at 2.83 Å, 2 Bi at 2.85 Å and 3 K at 3.17 Å"}, "lowest_mixture_of_other_formulas": [{"formula": "KBiS2", "space_group": "R-3m", "share_of_atoms": 0.667, "formation_energy_eV_per_atom": -0.952, "structure_is_from": "the Materials Project"}, {"formula": "KNpS2", "space_group": "R-3m", "share_of_atoms": 0.333, "formation_energy_eV_per_atom": -1.941, "structure_is_from": "Alexandria"}], "energy_above_that_mixture_meV_per_atom": -4}, "structure": {"cell": {"a": 7.145, "b": 12.374, "c": 7.684, "beta": 108.04}, "sites": [["K", "2a", 0, 0, 0], ["K", "4g", 0, 0.332, 0], ["Bi", "4h", 0, 0.1665, 0.5], ["Np", "2d", 0, 0.5, 0.5], ["S", "4i", 0.2389, 0, 0.7128], ["S", "8j", 0.2367, 0.334, 0.7123]], "relaxed_in": "r²SCAN+rVV10", "before_relaxation": {"source": "a calculated one from the Alexandria database", "space_group": "C2/m", "cell": {"a": 7.211, "b": 12.489, "c": 7.766, "beta": 108.01}, "sites": [["K", "2a", 0, 0, 0], ["K", "4g", 0, 0.3307, 0], ["Bi", "4h", 0, 0.1663, 0.5], ["Np", "2d", 0, 0.5, 0.5], ["S", "4i", 0.2425, 0, 0.7085], ["S", "8j", 0.2326, 0.3365, 0.7078]]}}, "notes_on_the_results": {"notes": ["Through its 6 S, Bi shares edges with 3 Bi and 3 Np. Through its 6 S, Np shares edges with 6 Bi. That count leaves out K.", "Its gap is called direct or indirect in the zone of the magnetic cell, which is twice as large as the crystal's primitive cell and folds its bands. r²SCAN puts the filled 5f levels of neptunium too high and the empty ones too low, so the real gap may be much wider than r²SCAN's.", "Its orders lie further apart than couplings of spins could put them, mostly by their fillings of the 5f orbitals, so the order is in doubt."]}, "run_times": {"relaxation_and_ground_state": ["The learned potential PET-OMat, first guess at the structure, which DFT may not use (12 atoms): 10 s on 4 vCPUs (AMD EPYC).", "r²SCAN+rVV10 single point, 6 runs (12 atoms, spin-polarised): from 56 s (30 k-points, light settings) to 89 s (30 k-points) on 4 vCPUs (Intel Xeon), summing to 6.7 min.", "r²SCAN+rVV10 single point, 7 runs (spin-polarised): from 22 s (24 atoms, 15 k-points, light settings) to 5.8 min (24 atoms, 72 k-points) on 16 vCPUs, summing to 11 min.", "r²SCAN+rVV10 relaxation (12 atoms, 4×4×4 k-mesh, spin-polarised, 6 steps): 2.4 min on 16 vCPUs (Intel Xeon).", "r²SCAN+rVV10 single point with band energies, 3 runs (24 atoms, spin-polarised): from 3.8 min (12 k-points, bands at 13 k-points) to 9.6 min (72 k-points, bands at 101 k-points) on 16 vCPUs, summing to 19 min.", "r²SCAN+rVV10+SOC single point with band energies, 2 runs (24 atoms, 12 k-points): 7.4 min (bands at 13 k-points) and 52 min (with a search for the band edges over many further k-points) on 16 vCPUs.", "Together these used 25 vCPU-hours."]}}